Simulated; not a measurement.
{"material": "amorphous SiO₂/largely crystalline HfO₂ with an oxide layer of 75% P and 25% Zr", "family": "dipole layers between amorphous silica and largely crystalline hafnia", "design": {"dopant": "Zr", "codopant": "P", "share": 75}, "added_cations_1e14_per_cm2": {"P": 5.44, "Zr": 1.81}, "method": "Learned potentials made this structure. NEP89 quenched the two films, and PET-MAD relaxed them, and then, with every mass set to 25 u, melted the middle of the stack at 5000 K, held it at 3200 K for 4.5 ps, cooled it to 1400 K in 9 ps and then to 100 K, and relaxed it. r²SCAN at 500 eV (PAW, Γ point, dipole correction) then relaxed it for up to 12 steps, towards 0.12 eV/Å. Atoms tagged 0 stayed where the potentials put them, and those tagged 2 moved as one body. The undoped stacks' and crystalline oxides' values were calculated beforehand in the DFT code, with the same PAW files. A threshold shift is the vacuum step of a blank, which is the same stack with a layer of HfO₂, less this stack's. In trials with P alone, no chain of bonds joined the silica to the hafnia in 3 of 16 cells. The shift of such a cell is that of two separate faces with the oxide between them, and not of a bonded gate stack.", "check_against_measurements": "This method missed its check: for six elements, differences between mean shifts were 0.32 V off, where 0.25 was allowed and predicting no change gives 0.44. That supports a large change's direction, and not its size. The other quantities are unchecked. No measured shift was compared for P. No measured shift was compared for Zr.", "limits": "There is no silicon channel, gate metal or fixed charge, and the layer was put at the interface by hand. The potentials have no explicit long-range electrostatics. PET-MAD's energies favour large dipoles more than r²SCAN's do, so it probably exaggerates differences between layers. The slab's free faces can set its gap. The melt's height is fixed by an assumed volume for each oxide, which the added thickness mostly repeats.", "note": "This is one small glass. Its step scatters from glass to glass by 0.6 to 1.2 V, depending on the layer, so only the mean of many is a prediction. A state's shares are as the DFT code divides it among the atoms, and another division would give other shares.", "zero_of_the_shifts": "The blank only adds HfO₂ to HfO₂, which should shift nothing, yet its vacuum step lies 0.26 ± 0.05 V from that of the stack with no layer, for an unknown cause. So the zero of these shifts is unsure by about that much, and those from the blank were mostly more negative than the measured ones.", "threshold_shift_of_all_cells_V": {"mean": -0.471, "standard_error": 0.108, "cells": 128, "mean_from_the_stack_with_no_layer": -0.206}, "r2SCAN": {"vacuum_step_hafnia_less_silica_eV": -2.148, "slab_gap_eV": 3.58, "highest_filled_state_shares": {"O": 0.95, "Si": 0.03, "Hf": 0.0, "P": 0.0, "Zr": 0.01}, "lowest_empty_state_shares": {"O": 0.4, "Si": 0.0, "Hf": 0.6, "P": 0.0, "Zr": 0.0}, "threshold_shift_V": 1.121, "largest_force_left_eV_per_angstrom": 0.114, "dopants": {"P": {"effective_coordination_number": 3.83, "oxygen_bond_angstrom": 1.534, "share_of_its_oxygens_on_Si": 0.05, "share_of_its_oxygens_on_Hf": 0.52}, "Zr": {"effective_coordination_number": 4.12, "oxygen_bond_angstrom": 2.0, "share_of_its_oxygens_on_Si": 0.22, "share_of_its_oxygens_on_Hf": 0.22}}, "Si_O_Si_bridges": 47, "oxygens_on_one_Si": 3, "O_O_bonds": 0}, "structure_from_the_learned_potentials": {"cell_angstrom": [10.5, 10.5, 30.0], "elements": "O Si O Si O O O O O O Si O Si O O O O Si O Si O O O Si O O Si O O O O Si Si Si O O Si O Si O O O O O O O Si Si Si O Si O Si Si O Si O O O O Si O Si Si O O O O O O Si O O Hf O O O O O O O Hf O O Hf O O Hf Hf Hf Hf O O O O O Hf O O O O O Hf O Hf Hf Hf O Hf O Hf Hf O O O Hf O Hf Hf O O O O Hf O O O O O O Hf O O Hf O O Hf O O Hf Hf O O O O P O O O O O O O O O P O Zr P O O O O O O P P P Zr O O", "tags": "100011000101101101011011100110011111000111001110001001111000010000000100112112122211122211122211212112212121122112112112212212222112221121122211111111111111111111111111111", "positions_angstrom": [[1.058, 3.314, 10.186], [8.499, 0.38, 6.405], [6.005, 5.307, 7.997], [9.253, 5.872, 6.94], [6.888, 2.681, 12.026], [7.141, 3.553, 9.636], [2.183, 1.842, 8.185], [8.112, 10.235, 7.848], [0.698, 2.908, 6.265], [6.273, 9.071, 9.414], [9.8, 2.844, 7.112], [9.529, 5.778, 10.514], [0.986, 1.955, 9.281], [5.594, 0.103, 7.378], [2.797, 3.698, 12.04], [8.924, 1.659, 10.899], [1.512, 9.627, 7.854], [6.42, 8.246, 10.794], [10.091, 1.973, 8.449], [8.742, 6.954, 9.748], [4.468, 4.017, 9.866], [7.318, 10.379, 5.393], [6.692, 1.034, 9.723], [4.039, 4.557, 11.363], [7.469, 8.874, 11.925], [7.854, 5.862, 6.107], [1.434, 7.113, 6.09], [9.939, 10.034, 12.245], [2.854, 8.29, 9.801], [1.994, 0.681, 5.825], [9.397, 4.352, 7.478], [9.086, 8.702, 11.815], [10.259, 1.004, 11.524], [1.196, 3.501, 11.81], [9.717, 7.348, 12.672], [4.955, 8.08, 11.431], [5.011, 2.874, 6.19], [5.503, 6.865, 5.89], [4.252, 7.87, 5.897], [7.192, 6.893, 10.269], [4.381, 0.817, 14.756], [0.83, 0.714, 10.32], [9.069, 6.907, 8.203], [4.816, 9.271, 5.182], [9.374, 8.374, 10.26], [3.409, 6.03, 11.114], [6.801, 4.083, 13.005], [2.5, 8.381, 8.246], [2.096, 2.129, 6.581], [8.59, 2.023, 6.382], [3.39, 7.641, 11.201], [5.71, 4.23, 5.609], [5.738, 3.947, 8.873], [9.519, 5.661, 12.125], [8.131, 5.036, 12.604], [7.41, 2.228, 10.586], [0.345, 4.766, 12.441], [1.685, 7.072, 7.71], [0.053, 6.23, 5.972], [9.991, 10.393, 6.099], [1.025, 9.971, 6.324], [5.349, 4.534, 12.269], [6.66, 10.376, 8.56], [6.28, 5.552, 6.396], [3.852, 8.416, 7.364], [5.303, 1.534, 5.308], [3.381, 3.003, 6.156], [5.571, 2.79, 7.734], [1.128, 8.597, 5.496], [0.535, 2.119, 12.459], [5.718, 0.02, 5.755], [2.946, 6.941, 5.405], [1.824, 3.844, 19.111], [8.219, 9.772, 19.13], [6.453, 9.227, 22.999], [6.939, 6.1, 18.698], [8.723, 3.665, 17.343], [6.45, 3.98, 23.0], [7.278, 3.16, 20.058], [8.203, 3.654, 24.811], [8.203, 8.905, 24.812], [4.701, 5.094, 23.294], [3.104, 9.913, 19.276], [1.091, 10.453, 21.153], [10.094, 1.255, 20.637], [9.951, 9.228, 22.995], [1.209, 1.212, 24.758], [8.201, 10.343, 23.285], [2.49, 6.142, 16.742], [2.895, 1.07, 20.601], [8.414, 4.487, 19.076], [9.955, 1.253, 22.804], [4.703, 1.212, 24.758], [2.949, 3.981, 23.001], [6.912, 8.423, 20.211], [1.784, 7.906, 17.552], [4.703, 10.342, 23.286], [3.306, 5.985, 18.598], [1.2, 3.652, 24.818], [10.458, 9.698, 14.969], [6.106, 4.146, 16.489], [6.452, 6.504, 22.809], [2.951, 7.758, 24.39], [9.794, 8.693, 19.82], [2.951, 2.505, 24.386], [6.337, 6.578, 20.763], [9.952, 2.507, 24.386], [9.896, 5.854, 19.06], [1.684, 2.57, 17.399], [1.197, 8.905, 24.812], [1.202, 5.092, 23.293], [10.105, 6.904, 20.637], [4.241, 10.129, 16.684], [2.954, 1.258, 22.798], [8.272, 0.239, 21.146], [1.22, 9.154, 18.86], [4.698, 3.652, 24.814], [3.116, 6.297, 20.453], [4.997, 9.263, 19.511], [9.955, 3.977, 22.999], [8.195, 1.215, 24.756], [1.503, 7.611, 20.335], [1.208, 6.464, 24.762], [1.2, 10.344, 23.285], [4.711, 10.48, 21.196], [2.956, 6.508, 22.806], [2.95, 9.232, 23.004], [9.951, 6.504, 22.809], [8.204, 6.464, 24.764], [6.35, 0.266, 19.117], [6.216, 1.632, 20.641], [6.45, 1.254, 22.8], [4.703, 8.902, 24.812], [6.453, 7.756, 24.39], [1.387, 1.272, 19.02], [4.398, 2.298, 20.219], [9.952, 7.76, 24.388], [4.785, 5.259, 21.157], [4.51, 7.705, 20.653], [6.45, 2.507, 24.384], [8.204, 5.094, 23.291], [4.702, 6.461, 24.768], [9.141, 1.001, 18.964], [5.99, 1.467, 16.644], [7.841, 8.29, 17.643], [10.162, 0.131, 16.141], [5.148, 8.776, 14.618], [7.405, 3.181, 14.304], [10.23, 9.804, 17.449], [8.803, 0.837, 15.988], [2.369, 8.121, 12.356], [1.163, 5.134, 21.095], [5.383, 7.931, 17.933], [1.645, 4.361, 16.619], [1.412, 2.614, 21.271], [4.116, 9.695, 15.056], [1.54, 6.83, 15.016], [7.637, 2.603, 16.088], [6.722, 7.277, 17.644], [2.654, 9.482, 14.804], [8.2, 5.7, 21.077], [6.233, 5.327, 14.257], [0.724, 1.281, 16.213], [3.573, 2.102, 16.865], [4.326, 5.84, 15.871], [0.997, 3.76, 20.348], [4.583, 1.135, 16.303], [5.77, 5.381, 15.679], [1.174, 8.299, 13.943], [6.708, 6.586, 16.257], [10.003, 3.403, 20.112]]}, "structure_after_r2SCAN": {"cell_angstrom": [10.5, 10.5, 30.0], "elements": "O Si O Si O O O O O O Si O Si O O O O Si O Si O O O Si O O Si O O O O Si Si Si O O Si O Si O O O O O O O Si Si Si O Si O Si Si O Si O O O O Si O Si Si O O O O O O Si O O Hf O O O O O O O Hf O O Hf O O Hf Hf Hf Hf O O O O O Hf O O O O O Hf O Hf Hf Hf O Hf O Hf Hf O O O Hf O Hf Hf O O O O Hf O O O O O O Hf O O Hf O O Hf O O Hf Hf O O O O P O O O O O O O O O P O Zr P O O O O O O P P P Zr O O", "tags": "100011000101101101011011100110011111000111001110001001111000010000000100112112122211122211122211212112212121122112112112212212222112221121122211111111111111111111111111111", "positions_angstrom": [[1.069, 3.301, 10.192], [8.499, 0.38, 6.405], [6.005, 5.307, 7.997], [9.253, 5.872, 6.94], [6.872, 2.65, 12.015], [7.14, 3.548, 9.638], [2.183, 1.842, 8.185], [8.112, 10.235, 7.848], [0.698, 2.908, 6.265], [6.287, 9.062, 9.408], [9.8, 2.844, 7.112], [9.543, 5.756, 10.509], [0.986, 1.949, 9.276], [5.594, 0.103, 7.378], [2.814, 3.672, 12.05], [8.929, 1.663, 10.908], [1.512, 9.627, 7.854], [6.432, 8.234, 10.782], [10.091, 1.973, 8.449], [8.759, 6.938, 9.748], [4.471, 4.002, 9.868], [7.318, 10.379, 5.393], [6.695, 1.024, 9.728], [4.045, 4.538, 11.363], [7.48, 8.862, 11.916], [7.854, 5.862, 6.107], [1.434, 7.113, 6.09], [9.94, 10.026, 12.24], [2.861, 8.276, 9.799], [1.994, 0.681, 5.825], [9.397, 4.352, 7.478], [9.096, 8.689, 11.818], [10.263, 0.996, 11.519], [1.214, 3.479, 11.812], [9.725, 7.322, 12.667], [4.97, 8.053, 11.417], [5.011, 2.874, 6.19], [5.503, 6.865, 5.89], [4.252, 7.87, 5.897], [7.211, 6.882, 10.272], [4.397, 0.786, 14.766], [0.829, 0.706, 10.314], [9.069, 6.907, 8.203], [4.816, 9.271, 5.182], [9.398, 8.35, 10.271], [3.41, 6.008, 11.114], [6.815, 4.045, 12.986], [2.5, 8.381, 8.246], [2.096, 2.129, 6.581], [8.59, 2.023, 6.382], [3.407, 7.619, 11.186], [5.71, 4.23, 5.609], [5.738, 3.947, 8.873], [9.536, 5.632, 12.117], [8.156, 4.988, 12.601], [7.413, 2.218, 10.575], [0.367, 4.751, 12.436], [1.685, 7.072, 7.71], [0.053, 6.23, 5.972], [9.991, 10.393, 6.099], [1.025, 9.971, 6.324], [5.358, 4.521, 12.266], [6.66, 10.376, 8.56], [6.28, 5.552, 6.396], [3.852, 8.416, 7.364], [5.303, 1.534, 5.308], [3.381, 3.003, 6.156], [5.571, 2.79, 7.734], [1.128, 8.597, 5.496], [0.549, 2.1, 12.46], [5.718, 0.02, 5.755], [2.946, 6.941, 5.405], [1.643, 3.808, 19.047], [8.169, 9.674, 19.12], [6.384, 9.153, 22.988], [6.869, 6.005, 18.689], [8.716, 3.527, 17.35], [6.382, 3.906, 22.989], [7.204, 3.047, 20.03], [8.135, 3.58, 24.8], [8.134, 8.832, 24.8], [4.632, 5.021, 23.282], [3.033, 9.809, 19.261], [1.024, 10.381, 21.142], [10.022, 1.174, 20.637], [9.883, 9.155, 22.984], [1.141, 1.138, 24.747], [8.133, 10.269, 23.274], [2.489, 6.036, 16.687], [2.833, 0.977, 20.572], [8.338, 4.385, 19.049], [9.886, 1.18, 22.793], [4.635, 1.138, 24.747], [2.88, 3.908, 22.99], [6.834, 8.331, 20.201], [1.769, 7.786, 17.53], [4.634, 10.268, 23.275], [3.284, 5.847, 18.562], [1.131, 3.578, 24.807], [10.404, 9.594, 14.966], [6.112, 4.059, 16.487], [6.383, 6.431, 22.798], [2.883, 7.684, 24.379], [9.73, 8.584, 19.818], [2.883, 2.431, 24.374], [6.266, 6.494, 20.756], [9.884, 2.434, 24.375], [9.814, 5.746, 19.053], [1.628, 2.49, 17.362], [1.129, 8.831, 24.801], [1.133, 5.019, 23.282], [10.026, 6.801, 20.623], [4.214, 10.064, 16.668], [2.886, 1.184, 22.787], [8.206, 0.159, 21.135], [1.176, 9.006, 18.834], [4.629, 3.578, 24.803], [3.055, 6.168, 20.404], [4.924, 9.17, 19.475], [9.886, 3.903, 22.988], [8.126, 1.141, 24.744], [1.439, 7.477, 20.29], [1.139, 6.391, 24.751], [1.132, 10.271, 23.274], [4.646, 10.381, 21.178], [2.888, 6.434, 22.795], [2.882, 9.159, 22.992], [9.883, 6.43, 22.797], [8.135, 6.39, 24.753], [6.296, 0.164, 19.1], [6.142, 1.526, 20.619], [6.382, 1.181, 22.788], [4.634, 8.828, 24.8], [6.384, 7.682, 24.379], [1.379, 1.225, 18.993], [4.332, 2.205, 20.189], [9.884, 7.686, 24.376], [4.724, 5.169, 21.15], [4.431, 7.593, 20.59], [6.381, 2.433, 24.372], [8.135, 5.02, 23.28], [4.634, 6.388, 24.757], [9.105, 0.896, 18.955], [5.968, 1.402, 16.679], [7.787, 8.196, 17.647], [10.103, 0.022, 16.138], [5.075, 8.721, 14.578], [7.406, 3.113, 14.292], [10.188, 9.692, 17.444], [8.729, 0.694, 15.992], [2.392, 8.105, 12.347], [1.08, 5.035, 21.087], [5.322, 7.838, 17.904], [1.636, 4.272, 16.551], [1.362, 2.542, 21.231], [4.073, 9.665, 15.026], [1.595, 6.792, 14.974], [7.616, 2.5, 16.063], [6.666, 7.186, 17.64], [2.603, 9.522, 14.771], [8.127, 5.601, 21.072], [6.263, 5.255, 14.255], [0.644, 1.19, 16.212], [3.536, 2.021, 16.883], [4.326, 5.724, 15.832], [0.892, 3.675, 20.325], [4.563, 1.076, 16.32], [5.775, 5.287, 15.666], [1.181, 8.255, 13.911], [6.685, 6.5, 16.253], [9.893, 3.312, 20.152]]}, "run_times": ["melt and quench of 2 cells with the learned potential PET-MAD, 64 runs (171 atoms): 2,041 to 5,690 s each on 4 vCPUs (AMD EPYC, Intel Xeon).", "r²SCAN relaxation, 128 runs (171 atoms): 149 to 889 s each on 16 vCPUs (AMD EPYC, Intel Xeon).", "HSE06 single point, 4 runs (171 atoms): 454 to 640 s each on 16 vCPUs (AMD EPYC, Intel Xeon)."]}